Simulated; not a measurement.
{"guest": "Hf", "face": "Mo(110)", "about": "Hf in place of Mo, from the face inwards. That bears on whether it gathers at the face of a growing film of Mo, or is buried in it. The face was cut from the crystal with a = 3.15 Å.", "method": "Plane-wave PAW DFT in VASP 6.6.1, with its usual datasets at 450 eV. rev-vdW-DF2 made the structures, from the proposals of the learned potential PET-MAD. RPBE, BEEF-vdW and r²SCAN+rVV10 are single points on those, with all lengths scaled to each one's own lattice. The face is an ideal one, in a small cell with no other defect, and energies are electronic unless they say otherwise. The slab is Mo48, 11.1 Å thick with its lowest 16 atoms held, in a cell of 0.56 nm² by 24.6 Å. Its k-mesh is 3×3 for structures and 5×5 for energies, which are extrapolated from a Gaussian smearing of 0.2 eV, and have a dipole correction. The slab's runs have no spin, and each state was tested for a magnet from one start in rev-vdW-DF2. Against rev-vdW-DF2's, lengths are +0.9% in RPBE, +0.6% in BEEF-vdW, +0.0% in r²SCAN+rVV10. The guest is counted from solid Hf, and the atom that it replaces from solid Mo.", "search": "One Mo atom was replaced in each of 3 of its planes. At each site, PET-MAD relaxed 32 starts up to 1.5 Å off the site, and DFT the lowest one or two that stayed within 2.4 Å of it and left the other atoms on theirs. Any structure in which whole planes of the film had slid was set aside, even if lower, since these values are for the unfaulted film. The guest may be lower between the atoms, on top of the face, or where a neighbour has filled the site, none of which is sought here, and nor is any barrier.", "known_errors": ["Our check against measurements, mostly quoted ones, had only lone atoms in pure metals, with no halogen and only two on a lattice site. It added the interstitials' zero-point energies. For the deepest H's energy against the enthalpy of solution in the bulk, in 14 cases (H), rev-vdW-DF2 was off by a mean 0.11 eV (24% of their mean size), and by 21% in the changes between them, which met our mark. The first figure is 42% in RPBE, 52% in BEEF-vdW and 23% in r²SCAN+rVV10. For the face's state against the deepest, beside the enthalpy of segregation, in 15 cases (C, S, Si and H), rev-vdW-DF2 was off by a mean 0.29 eV (23% of their mean size), and by 56% in the changes between them, which missed our mark. The first figure is 25% in RPBE, 25% in BEEF-vdW and 30% in r²SCAN+rVV10. Those on a lattice site were off by 0.70 eV (50%) and 0.75 eV (79%), against measurements that we had marked beforehand as weak.", "In random samples, the differences between a case's states and tops moved by a mean 0.01 eV (1% of their mean size) and at most 0.10 eV, in 174 cases, with two more k-points each way in rev-vdW-DF2. Lone atoms' formation energies then moved by a mean 0.01 eV (1% of their mean size) and at most 0.14 eV, in 171 cases. The Bader charges' grid wasn't tested.", "Our DFT code, a second code with its own datasets, differed on the energies between states and tops by a mean 0.02 eV (1% of their mean size) and at most 0.14 eV, in 122 cases, and in r²SCAN+rVV10 by a mean 0.02 eV (1% of their mean size) and at most 0.15 eV, in 122 cases. It didn't repeat the formation energies.", "On lattice sites, a larger slab moved those differences in rev-vdW-DF2 by a mean 0.11 eV (13% of their mean size) and at most 0.53 eV, in 18 cases, and the formation energies by a mean 0.09 eV (5% of their mean size) and at most 0.59 eV, in 20 cases.", "Between the atoms, a larger slab moved those differences in rev-vdW-DF2 by a mean 0.08 eV (4% of their mean size) and at most 0.37 eV, in 9 cases, and the formation energies by a mean 0.05 eV (4% of their mean size) and at most 0.20 eV, in 9 cases.", "With three times the starts, on the same potential, 1 of 119 states and 1 of 15 tops were new or over 0.05 eV lower."], "sites": [{"site_under_the_outermost_atoms_Å": 0.0, "the_guest_lies": "in the site", "formation_energy_eV": {"rev-vdW-DF2": -1.11, "RPBE": -1.0, "BEEF-vdW": -1.02, "r²SCAN+rVV10": -1.14, "range": "0.14 eV, 13% of their mean size", "signs": "agree"}, "energy_over_that_at_4.4_Å_eV": {"rev-vdW-DF2": -0.61, "RPBE": -0.57, "BEEF-vdW": -0.55, "r²SCAN+rVV10": -0.62, "range": "0.07 eV, 12% of their mean size", "signs": "agree"}, "in_rev-vdW-DF2": {"move_off_the_site_Å": 0.26, "height_over_the_clean_face's_outermost_atoms_Å": 0.26, "nearest_neighbours_Å": {"Mo": [2.82, 2.82, 2.82, 2.82, 2.88, 2.88, 3.15, 3.15, 3.24, 3.24]}, "bader_charge_e": 0.9, "largest_move_of_a_film_atom_Å": 0.09, "it_and_its_neighbours_Å": "Hf 0.00 0.00 0.26; Mo 0.02 2.81 0.00; Mo 2.64 0.95 0.00; Mo -2.64 -0.96 -0.01; Mo -0.02 -2.81 -0.01; Mo 1.29 -0.91 -2.14; Mo -1.29 0.91 -2.14; Mo -2.56 1.81 -0.01; Mo 2.56 -1.81 -0.01; Mo 1.28 1.80 -2.11; Mo -1.28 -1.81 -2.11"}}, {"site_under_the_outermost_atoms_Å": 2.1, "the_guest_lies": "in the site", "formation_energy_eV": {"rev-vdW-DF2": -0.43, "RPBE": -0.34, "BEEF-vdW": -0.4, "r²SCAN+rVV10": -0.44, "range": "0.10 eV, 25% of their mean size", "signs": "agree"}, "energy_over_that_at_4.4_Å_eV": {"rev-vdW-DF2": 0.07, "RPBE": 0.08, "BEEF-vdW": 0.07, "r²SCAN+rVV10": 0.08, "range": "0.01 eV, of values near zero", "signs": "agree"}, "in_rev-vdW-DF2": {"move_off_the_site_Å": 0.0, "height_over_the_clean_face's_outermost_atoms_Å": -2.13, "nearest_neighbours_Å": {"Mo": [2.74, 2.74, 2.77, 2.77, 2.77, 2.77, 2.77, 2.77, 3.09, 3.09, 3.16, 3.16, 3.17, 3.17]}, "bader_charge_e": 1.02, "largest_move_of_a_film_atom_Å": 0.1, "it_and_its_neighbours_Å": "Hf 0.00 0.00 -2.13; Mo 1.33 -0.94 0.07; Mo -1.33 0.94 0.07; Mo -2.61 -0.93 -2.11; Mo 0.01 2.77 -2.11; Mo -0.01 -2.77 -2.11; Mo 2.61 0.93 -2.11; Mo 1.30 -0.92 -4.39; Mo -1.31 0.92 -4.39; Mo -1.29 -1.83 0.01; Mo 1.29 1.83 0.01; Mo -2.58 1.83 -2.10; Mo 2.58 -1.83 -2.10; Mo 1.29 1.83 -4.37; Mo -1.29 -1.83 -4.37"}}, {"site_under_the_outermost_atoms_Å": 4.4, "the_guest_lies": "in the site", "formation_energy_eV": {"rev-vdW-DF2": -0.5, "RPBE": -0.42, "BEEF-vdW": -0.47, "r²SCAN+rVV10": -0.52, "range": "0.10 eV, 21% of their mean size", "signs": "agree"}, "in_rev-vdW-DF2": {"move_off_the_site_Å": 0.02, "height_over_the_clean_face's_outermost_atoms_Å": -4.35, "nearest_neighbours_Å": {"Mo": [2.77, 2.77, 2.77, 2.77, 2.78, 2.78, 2.79, 2.79, 3.16, 3.16, 3.16, 3.16, 3.18, 3.18]}, "bader_charge_e": 1.03, "largest_move_of_a_film_atom_Å": 0.07, "it_and_its_neighbours_Å": "Hf 0.00 0.00 -4.35; Mo 2.61 0.93 -4.35; Mo -0.01 -2.77 -4.35; Mo 0.01 2.77 -4.35; Mo -2.61 -0.93 -4.35; Mo -1.31 0.93 -6.62; Mo 1.31 -0.93 -6.62; Mo 1.30 -0.92 -2.06; Mo -1.30 0.92 -2.06; Mo 1.29 1.82 -6.59; Mo -1.29 -1.82 -6.59; Mo 2.58 -1.83 -4.35; Mo -2.58 1.83 -4.35; Mo -1.29 -1.83 -2.10; Mo 1.29 1.83 -2.10"}}], "run_times": ["rev-vdW-DF2 single points on a crystal at several volumes in VASP, 2 runs (1 to 2 atoms): 280 to 353 s each on 16 vCPUs (AMD EPYC, Intel Xeon).", "RPBE single points on a crystal at several volumes in VASP, 2 runs (1 to 2 atoms): 25 to 37 s each on 16 vCPUs (AMD EPYC).", "BEEF-vdW single points on a crystal at several volumes in VASP, 2 runs (1 to 2 atoms): 420 to 448 s each on 16 vCPUs (AMD EPYC).", "r²SCAN+rVV10 single points on a crystal at several volumes in VASP, 2 runs (1 to 2 atoms): 94 to 334 s each on 16 vCPUs (AMD EPYC, Intel Xeon).", "a search with the learned potential PET-MAD, 4 runs (48 atoms): 31 to 98 s each on 16 vCPUs (AMD EPYC, Intel Xeon).", "rev-vdW-DF2 relaxation of a slab in VASP, with the learned potential PET-MAD choosing the steps, 5 runs (48 atoms): 660 to 981 s each on 16 vCPUs (AMD EPYC, Intel Xeon).", "rev-vdW-DF2 single point on a slab in VASP, with Bader's charges by critic2, 4 runs (48 atoms): 819 to 1,031 s each on 16 vCPUs (AMD EPYC, Intel Xeon).", "RPBE, BEEF-vdW and r²SCAN+rVV10 single points on a slab in VASP, 4 runs (48 atoms): 3,672 to 4,160 s each on 16 vCPUs (AMD EPYC, Intel Xeon).", "rev-vdW-DF2 test for spin in VASP, 4 runs (48 atoms): 1,517 to 4,544 s each on 16 vCPUs (AMD EPYC)."]}